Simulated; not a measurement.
{"formula": "Zr5Co4Ru", "space_group": "P4/mmm", "property": "magnetic ground state among collinear orders", "method": {"name": "r²SCAN", "program": "dft", "known_error": "On metals of V to Ni other than oxides and halides in our tests, it told rightly whether a magnet has a net moment or is an antiferromagnet in 82 of 96, made strong magnets' net moments 14% too large on average, and gave moments to 13 of 22 that have no magnetic order. Its competing phases and elements may have used any of our builds. Put on one zero, their energies agreed within 0.13 meV per atom in nine of ten, but about one magnetic run in fifty ended in another state."}, "notes": ["The moments are spins alone, and a site's is that within a sphere whose radius is about 0.4 of its atom's shortest bond.", "A label such as Zr1 counts that element's sites, in the structure's order.", "The polarisation is averaged over about 0.1 eV.", "Moments that are too large can reverse the polarisation's sign, as they do in iron.", "r²SCAN puts the magnetic metals Cr, Fe and Co too low in energy beside many of their compounds, so one that has been made can seem unstable, most of all where that element is among its competing phases.", "In our tests r²SCAN made most magnetic metals' net moments too large, a few by over half. A weak moment can be several times too large, and even a large one may not be real."], "caution": "Some of these results are doubtful; see the notes after them.", "values": {"magnetic_order": "ferromagnetic", "kind_of_order_is_decided_in_this_method": true, "net_moment_μB_per_formula_unit": 4.01, "magnetisation_T": 0.28, "site_moments_μB": {"Zr1": -0.23, "Zr2": -0.22, "Zr3": -0.1, "Co1": 1.51, "Co2": 1.51}, "spin_polarisation_at_fermi_level_percent": 55, "list_of_orders": [{"order": "parallel spins", "energy_meV_per_magnetic_atom": 0}, {"order": "spins opposed in none of the Co1–Co1 pairs at 3.19 Å, none of the Co1–Co2 pairs at 3.21 Å, none of the Co1–Co1 pairs at 3.22 Å and all of the Co2–Co2 pairs at 6.48 Å", "energy_meV_per_magnetic_atom": 8.6}, {"order": "spins opposed in all of the Co1–Co1 pairs at 3.19 Å, none of the Co1–Co2 pairs at 3.21 Å, none of the Co1–Co1 pairs at 3.22 Å and none of the Co2–Co2 pairs at 6.48 Å", "energy_meV_per_magnetic_atom": 10.4}]}, "structure": {"cell": {"a": 3.22, "c": 16.101}, "sites": [["Zr", "1a", 0, 0, 0], ["Zr", "2g", 0, 0, 0.199], ["Zr", "2g", 0, 0, 0.3977], ["Co", "2h", 0.5, 0.5, 0.0991], ["Co", "2h", 0.5, 0.5, 0.2987], ["Ru", "1d", 0.5, 0.5, 0.5]], "relaxed_in": "r²SCAN", "starting_structure": "a calculated one from the Alexandria database"}, "ground_state": {"method": "r²SCAN", "program": "dft", "energy_above_hull_meV_per_atom": 4}, "notes_on_the_results": {"notes": ["By their coarse meshes of k-points, the list's energies can be several meV off.", "This is the lowest state found from 26 collinear starts. The list's distances and energies, per Co, are from rougher runs with fewer k-points, on the structure relaxed from parallel spins. With the two compared states relaxed and with the full k-points, the best other state lies 9.1 meV per Co higher. The list leaves out further states, from +18.1 up."]}}